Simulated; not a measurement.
{"formula": "Hf3Zr3FeSn2", "space_group": "P-62m", "property": "magnetocrystalline anisotropy and orbital moments", "method": {"name": "r²SCAN with spin–orbit coupling, in the projected form, by second variation, summed by tetrahedra", "program": "dft", "known_error": "On 20 ferromagnetic metals in our tests, given their measured structures and orders, it had the measured easy direction for 16 and the anisotropy constant within a factor of two for 10, but another order can reverse its sign. r²SCAN has no unique form for spins that can tilt. On 60 random magnets with small cells, in the DFT code but with smearing, older PAW data and coarser k-meshes, the spin–orbit part in its multicollinear form, which we trust less, differed from the projected form's by a median of 21%, and had the other sign for 6. In the projected form, second variation came within 10% of self-consistent runs for 56 of the 58 of those that had both."}, "notes": ["With so heavy an element, second variation can be a third off a self-consistent result.", "The anisotropy is for 0 K, and includes the dipolar energy. We haven't tested the orbital moments against measurements.", "The remaining notes are on the crystal's structure and ground state.", "r²SCAN puts the magnetic metals Cr, Fe and Co too low in energy beside many of their compounds, so one that has been made can seem unstable, most of all where that element is among its competing phases.", "r²SCAN can give a metal moments that are too large, or that the real one lacks, and can choose the wrong order."], "caution": "The crystal's structure or ground state is in some doubt; see the notes after the results.", "structure": {"cell": {"a": 7.891, "c": 3.537}, "sites": [["Hf", "3f", 0.2393, 0, 0], ["Zr", "3g", 0.6069, 0, 0.5], ["Fe", "1b", 0, 0, 0.5], ["Sn", "2c", "1/3", "2/3", 0]], "relaxed_in": "r²SCAN", "starting_structure": "a calculated one from the Open Quantum Materials Database"}, "values": {"anisotropy_constant_MJ_per_m3": 0.59, "anisotropy_energy_meV_per_magnetic_atom": 0.7, "easy_axis": "c", "hard_axis": "[210]", "direction_is_clear_of_the_k_point_error": true, "orbital_moments_μB": {"spins along c": {"Hf": -0.009, "Zr": 0.004, "Fe": 0.033}, "spins along b": {"Hf": -0.012, "Zr": 0.003, "Fe": 0.039}}}, "ground_state": {"method": "r²SCAN", "program": "dft", "energy_above_hull_meV_per_atom": 25, "magnetic_order": "antiferromagnetic"}, "notes_on_the_results": {"notes": ["In the calculated order, spins are parallel out to 7.07 Å, and opposed in 2/3 of the Fe–Fe pairs at 7.89 Å and in 2/3 at 8.65 Å. The real crystal's pattern can be another.", "Spin–orbit coupling is added to the collinear state by second variation. In r²SCAN the spin moments within atomic spheres are Hf ±0.06, Fe ±1.64 μB.", "The easiest direction is c. Spins along b cost 0.70 meV per magnetic atom more, and along [210], the hardest, 1.06. The barrier between the first two is K = 0.59 MJ/m³, to within about 0.05 from the k-points and how they are summed. The order has less symmetry than the crystal, and this is for the domain whose spins are reversed by the shortest step along [110] and kept by that along b.", "In meV per magnetic atom, the energy along b less that along c is made of +0.57 from spin–orbit coupling in second variation with smearing, +0.12 from removing the smearing and +0.00 from the dipolar fields between the atoms (without a sample's shape). Half the change in each element's spin–orbit energy is Hf +0.34, Zr +0.12, Fe −0.01, Sn −0.05. That splits what two elements cause together equally between them, and would add up to the first part if second order were exact.", "Orbital moments are means over a site's atoms, projected on orthogonalised (Löwdin) atomic orbitals, in second variation, and positive where parallel to the atom's spin.", "The dipolar part is summed over the spin density of the run without spin–orbit coupling. It leaves out each atom's field on itself, taking an atom to be all the points that lie nearest to it.", "In its projected form, r²SCAN sees the spin density only along the direction that is being tested, so a tilt of the spins away from that direction has no exchange field.", "The finest k-mesh has 4,455 points. The directions' energies are summed on it by tetrahedra, which have no smearing but converge more slowly with the k-mesh. The density, the spin and orbital moments and the elements' shares have a Gaussian smearing of 0.1 eV. The PAW data and the cutoff, of 561 eV, are the defaults of the DFT code.", "The remaining notes are on the crystal's structure and ground state.", "In its magnetic order, a distortion strains the crystal by up to 0.5% and shifts atoms by up to 0.09 Å, which is averaged out in the structure that is given."]}, "run_times": {"this_property": ["r²SCAN single point (18 atoms, 165 k-points, spin-polarised): 2.7 min on 16 vCPUs (Intel Xeon).", "NumPy and SciPy, dipolar sum over the spin density: 49 s on 16 vCPUs (Intel Xeon).", "r²SCAN single point with force-theorem magnetic anisotropy, continued from the converged state, 2 runs (18 atoms, 165 k-points, spin-polarised): 14 min (1,320-point k-mesh for the non-self-consistent bands) and 29 min (4,455-point k-mesh for the non-self-consistent bands) on 16 vCPUs (Intel Xeon).", "Together these used 12 vCPU-hours."]}}